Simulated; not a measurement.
{"formula": "Sc2Co2Zn15", "space_group": "R-3m", "property": "Bader charges", "method": {"name": "r²SCAN, with Bader's analysis of the density", "program": "our DFT code", "known_error": "In our tests on over 100 crystals, our DFT code's and VASP's mean charges of an element differed by 0.01 e in the median, and by about 0.3 e at most, in perchlorates, where our DFT code's match a calculation with all the electrons."}, "notes": ["A Bader charge is not an oxidation state: in a salt it's usually smaller, and in an alloy it also counts how the atoms share the space.", "Our own script averages the atoms' charges, and gives any maximum of the density on a bond between two like atoms of a non-metal or metalloid to those atoms.", "Electrons between the atoms, as in an electride, count as an atom's unless the density has a maximum there.", "The remaining notes are on the crystal's structure and ground state.", "r²SCAN puts the magnetic metals Cr, Fe and Co too low in energy beside many of their compounds, so one that has been made can seem unstable, most of all where that element is among its competing phases.", "r²SCAN can give a metal moments that are too large, or that the real one lacks, and can choose the wrong order."], "caution": "The crystal's structure or ground state is in some doubt; see the notes after the results.", "structure": {"cell": {"a": 8.671, "c": 12.7}, "sites": [["Sc", "6c", 0, 0, 0.3255], ["Co", "6c", 0, 0, 0.0954], ["Zn", "9d", 0.5, 0, 0.5], ["Zn", "18f", 0.2894, 0, 0], ["Zn", "18h", 0.1688, 0.8312, 0.1847]], "relaxed_in": "r²SCAN", "starting_structure": "a guess, made by putting other elements into a known structure and scaling its cell"}, "values": {"mean_charges_e": {"Sc": 1.55, "Co": -0.2, "Zn": -0.18}, "mean_basin_volumes_Å3": {"Sc": 12.7, "Co": 14.1, "Zn": 14.8}}, "ground_state": {"method": "r²SCAN", "program": "our DFT code", "energy_above_hull_meV_per_atom": 46, "magnetic_order": "antiferromagnetic"}, "notes_on_the_results": {"notes": ["The remaining notes are on the crystal's structure and ground state.", "In its magnetic order, a distortion shifts atoms by up to 0.01 Å, which is averaged out in the structure that is given."]}, "run_times": {"this_property": ["Our DFT code, r²SCAN single point with Bader charges (38 atoms, 200 k-points, spin-polarised): 5.3 min on 16 vCPUs (Intel Xeon)."]}}